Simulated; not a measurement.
{"formula": "Pt8Zn2Al", "space_group": "C2/m", "property": "orbital make-up of the electronic states", "method": {"name": "r²SCAN, with Löwdin's projections of the states", "program": "our DFT code", "known_error": "In our tests on 61 crystals, our DFT code and VASP agreed within 0.05 eV on a centre and 1 point on a share nine times in ten, but another choice of orbitals often changes a share by 10 to 60% of itself, and typically moves a centre by 0.1 eV, or by 0.3 for an early metal's d and 0.7 for a metal's p."}, "notes": ["Our DFT code projects the states on free atoms' orbitals, made orthogonal by Löwdin's method, and our own script averages over energy, so counts and shares are approximate.", "A shell's centre is the mean energy of the middle 80% of its filled states, over all its element's atoms, and its marks are the means around their 10% and 90% points. Its count includes its share of the bonds, so a formally empty shell has one too.", "In our tests against measurement (in arXiv:1505.05245 and arXiv:2007.11150), r²SCAN put the d states of Zn and Cd 1.6 to 3.2 eV too high.", "Energies are from the Fermi level, and states are counted down to −12 eV, or −17 for Zn 3d and Al 3p. A shell may have gaps between its marks, so its centre is a mean and needn't be a level. Weight in a distant band can pull a mark far out, and the centre too.", "Densities of states are of both spins, and are converged to about 5%, except beside narrow peaks and in dips. Those at the Fermi level are averaged over about 0.1 eV, so beside a steep edge they take in its tail.", "The rest of the states lies in shells that aren't named, such as most elements' outer s, or in no orbital, as between the atoms. Most metals' empty p shells aren't projected on, so their neighbours' counts and shares take in part of that weight.", "These states are calculated without spin–orbit coupling, which would split Pt 5d."], "values": {"filled_shells": {"Pt 5d": {"electrons_per_atom": 9.1, "centre_eV": -3.45, "lower_mark_eV": -6.1, "upper_mark_eV": -1.0}, "Zn 3d": {"electrons_per_atom": 10.0, "centre_eV": -7.39, "lower_mark_eV": -7.7, "upper_mark_eV": -6.1}, "Al 3p": {"electrons_per_atom": 2.2, "centre_eV": -4.93, "lower_mark_eV": -8.0, "upper_mark_eV": -1.4}}, "states_at_the_fermi_level_per_eV_per_atom": 0.73, "mean_states_per_eV_per_atom_in_ranges_from_the_fermi_level": {"−1.5 to 0 eV": 0.84, "−0.3 to 0 eV": 0.58, "0 to 0.3 eV": 0.58, "0 to 1.5 eV": 0.4}, "shares_at_the_fermi_level_percent": {"Pt 5d": 86, "Al 3p": 3, "the rest": 11}, "states_at_the_fermi_level_per_eV_per_atom_of_its_element": {"Pt 5d": 0.86, "Zn 3d": 0.012, "Al 3p": 0.2}}, "structure": {"cell": {"a": 13.824, "b": 3.986, "c": 6.169, "beta": 106.58}, "sites": [["Pt", "4i", 0.0956, 0, 0.4513], ["Pt", "4i", 0.178, 0, 0.9227], ["Pt", "4i", 0.36, 0, 0.8069], ["Pt", "4i", 0.4537, 0, 0.2739], ["Zn", "4i", 0.275, 0, 0.3568], ["Al", "2a", 0, 0, 0]], "relaxed_in": "r²SCAN", "starting_structure": "a calculated one from the Alexandria database"}, "ground_state": {"method": "r²SCAN", "program": "our DFT code", "energy_above_hull_meV_per_atom": 68, "magnetic_order": "none"}, "notes_on_the_results": {"notes": ["Within 1.5 eV of the Fermi level the density of states, per eV and atom and averaged over about 0.1 eV, is highest (1.10) at −1.10 eV. Within 1.5 eV of the Fermi level it is lowest (0.29) at the upper end of that range."]}, "run_times": {"this_property": ["Our DFT code, r²SCAN single point with density of states (11 atoms, 486 k-points, 3,179-point k-mesh for the density of states): 77 s on 16 vCPUs (Intel Xeon)."]}}